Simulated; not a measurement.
{"formula": "Hf2ZrNiPd3As4", "space_group": "Pm", "property": "relaxed structure and formation energy", "method": {"name": "r²SCAN", "program": "dft", "known_error": "On compounds other than oxides and halides in our tests, it missed measured formation enthalpies by 0.06 eV per atom and volumes by 1.6% on average. Its competing phases and elements may have used any of our builds. Put on one zero, their energies agreed within 0.13 meV per atom in nine of ten, but about one magnetic run in fifty ended in another state."}, "notes": ["A learned potential took the relaxation's first steps, and DFT finished it. No distortion of lower symmetry was looked for, except any that an order of spins or orbitals brings, so the crystal may be unstable against one.", "The values with spin–orbit coupling rest on a further run, with no atom moved. All the others leave it out.", "The hull is built from a list of measured and predicted phases of these elements, in the same method. Most of those were relaxed by a learned potential and then loosely by DFT, which in a few left the potential's cell as it was.", "In our tests the cohesive energies of 22 transition metals missed by 0.4 eV per atom on average, and a compound carries its elements' errors in proportion.", "The states at the Fermi level are averaged over about 0.1 eV.", "A label such as Hf1 counts that element's sites, in the structure's order.", "The formation energy is relative to hcp Hf, ω-Zr (lower in r²SCAN than its usual form), ferromagnetic fcc Ni, fcc Pd (ferromagnetic in r²SCAN, unlike the real metal; the moments lower that metal by about 10 meV per Pd atom) and black As (not its usual form).", "Our list of phases has no other structure of this formula, so none was compared."], "structure": {"cell": {"a": 6.552, "b": 3.859, "c": 7.641, "beta": 91.61}, "sites": [["Hf", "1a", 0, 0, 0], ["Hf", "1a", 0.4943, 0, 0.1244], ["Zr", "1b", 0.5684, 0.5, 0.4993], ["Ni", "1b", 0.1893, 0.5, 0.2513], ["Pd", "1a", 0.3966, 0, 0.7455], ["Pd", "1a", 0.8947, 0, 0.3782], ["Pd", "1b", 0.6724, 0.5, 0.8736], ["As", "1a", 0.2801, 0, 0.4236], ["As", "1a", 0.8133, 0, 0.6913], ["As", "1b", 0.2694, 0.5, 0.9415], ["As", "1b", 0.7924, 0.5, 0.1889]], "relaxed_in": "r²SCAN", "before_relaxation": {"source": "a calculated one from the Open Quantum Materials Database", "space_group": "Pm", "cell": {"a": 6.576, "b": 3.885, "c": 7.695, "beta": 91.28}, "sites": [["Hf", "1a", 0, 0, 0], ["Hf", "1a", 0.4938, 0, 0.1267], ["Zr", "1b", 0.5677, 0.5, 0.4991], ["Ni", "1b", 0.189, 0.5, 0.2533], ["Pd", "1a", 0.3966, 0, 0.7481], ["Pd", "1a", 0.8952, 0, 0.3768], ["Pd", "1b", 0.6758, 0.5, 0.8736], ["As", "1a", 0.2792, 0, 0.4276], ["As", "1a", 0.8158, 0, 0.6907], ["As", "1b", 0.2711, 0.5, 0.9434], ["As", "1b", 0.7916, 0.5, 0.1888]]}}, "values": {"formation_energy_eV_per_atom": -0.849, "energy_above_hull_meV_per_atom": 20, "cohesive_energy_eV_per_atom": 5.11, "band_gap_eV": 0.0, "states_at_fermi_level_per_eV_per_atom": 0.09, "unenhanced_sommerfeld_coefficient_mJ_per_K2_per_mol_of_atoms": 0.21, "density_g_per_cm3": 9.68, "volume_Å3_per_atom": 17.56, "magnetic_order": "none", "formation_energy_with_spin_orbit_eV_per_atom": -0.846, "band_gap_with_spin_orbit_eV": 0.0, "states_at_fermi_level_with_spin_orbit_per_eV_per_atom": 0.09, "dimensions_of_bonding": 3, "is_polar": true, "nearest_neighbours_Å": {"Ni–As": 2.4, "Pd–As": 2.47, "Hf–As": 2.63, "Zr–As": 2.75}, "neighbours": {"Hf1": "5 As (1 at 2.63, 2 at 2.66 and 2 at 2.79 Å), 2 Ni at 2.97 Å, 4 Pd (1 at 2.99, 2 at 3.02 and 1 at 3.29 Å) and 2 Hf at 3.35 and 3.47 Å [1 more As at 3.68 Å]", "Hf2": "5 As (1 at 2.72 and 4 at 2.78 Å), 4 Pd (1 at 2.95, 2 at 2.98 and 1 at 3.22 Å), 2 Ni at 2.96 Å, 2 Hf at 3.35 and 3.47 Å and 2 Zr at 3.48 Å", "Zr": "5 As (2 at 2.75, 1 at 2.82 and 2 at 2.88 Å), 5 Pd (1 at 2.92, 2 at 2.94 and 2 at 3.04 Å), 1 Ni at 3.08 Å and 2 Hf at 3.48 Å", "Ni": "4 As (2 at 2.40, 1 at 2.44 and 1 at 2.63 Å), 2 Pd at 2.91 Å, 4 Hf (2 at 2.96 and 2 at 2.97 Å) and 1 Zr at 3.08 Å [NiAs₄ tetrahedron, angles 94 to 118°]", "Pd1": "4 As (1 at 2.56, 2 at 2.59 and 1 at 2.77 Å), 2 Pd at 2.80 Å, 2 Zr at 2.94 Å and 2 Hf at 2.95 and 3.29 Å [PdAs₄ tetrahedron, angles 96 to 118°]", "Pd2": "4 As (1 at 2.47, 2 at 2.49 and 1 at 2.54 Å), 2 Ni at 2.91 Å, 2 Hf at 2.99 and 3.22 Å and 2 Zr at 3.04 Å [PdAs₄ tetrahedron, angles 96 to 120°]", "Pd3": "4 As (1 at 2.51, 2 at 2.57 and 1 at 2.71 Å), 2 Pd at 2.80 Å, 1 Zr at 2.92 Å and 4 Hf (2 at 2.98 and 2 at 3.02 Å) [PdAs₄ tetrahedron, angles 96 to 118°]", "As1": "2 Ni at 2.40 Å, 2 Pd at 2.54 and 2.56 Å, 1 Hf at 2.72 Å and 2 Zr at 2.75 Å", "As2": "4 Pd (1 at 2.47, 2 at 2.57 and 1 at 2.77 Å), 1 Hf at 2.63 Å and 2 Zr at 2.88 Å", "As3": "1 Ni at 2.44 Å, 3 Pd (2 at 2.59 and 1 at 2.71 Å) and 4 Hf (2 at 2.66 and 2 at 2.78 Å)", "As4": "3 Pd (2 at 2.49 and 1 at 2.51 Å), 1 Ni at 2.63 Å, 4 Hf (2 at 2.78 and 2 at 2.79 Å) and 1 Zr at 2.82 Å"}, "shortest_distances_of_other_pairs_Å": {"Zr–Zr": 3.86, "Ni–Ni": 3.86}, "lowest_mixture_of_other_formulas": [{"formula": "Hf3Pd4As4", "space_group": "Pm", "share_of_atoms": 0.651, "formation_energy_eV_per_atom": -0.847, "structure_is_from": "OQMD"}, {"formula": "Zr2Ni3As3", "space_group": "Pnma", "share_of_atoms": 0.242, "formation_energy_eV_per_atom": -0.861, "structure_is_from": "OQMD"}, {"formula": "Zr3Pd4As4", "space_group": "Pm", "share_of_atoms": 0.064, "formation_energy_eV_per_atom": -0.934, "structure_is_from": "OQMD"}, {"formula": "ZrAs", "space_group": "P6_3/mmc", "share_of_atoms": 0.026, "formation_energy_eV_per_atom": -1.332, "structure_is_from": "the Materials Project"}, {"formula": "HfPd3", "space_group": "P6_3/mmc", "share_of_atoms": 0.017, "formation_energy_eV_per_atom": -0.881, "structure_is_from": "the Materials Project"}], "energy_above_that_mixture_meV_per_atom": 20}, "notes_on_the_results": {"notes": ["Through its 5 As, Hf1 shares edges with 4 Hf, 2 Ni and 4 Pd, and corners with 4 Hf (Hf–As–Hf 138 to 140°), 4 Zr and 8 Pd. Through its 5 As, Hf2 shares edges with 4 Hf, 2 Zr, 2 Ni and 4 Pd, and corners with 4 Hf (Hf–As–Hf 138 to 140°), 2 Ni and 6 Pd. Through its 5 As, Zr shares edges with 2 Hf, 2 Zr, 1 Ni and 5 Pd, and corners with 4 Hf, 3 Ni and 5 Pd. Through its 4 As, Ni shares edges with 4 Hf, 1 Zr and 2 Pd, and corners with 2 Hf, 3 Zr, 2 Ni (Ni–As–Ni 107°) and 6 Pd. Through its 4 As, Pd1 shares edges with 2 Hf, 2 Zr and 2 Pd, and corners with 6 Hf, 4 Ni and 4 Pd (Pd–As–Pd 96 to 114°). Through its 4 As, Pd2 shares edges with 2 Hf, 2 Zr and 2 Ni, and corners with 6 Hf, 2 Zr and 8 Pd (Pd–As–Pd 101 to 129°). Through its 4 As, Pd3 shares edges with 4 Hf, 1 Zr and 2 Pd, and corners with 2 Hf, 3 Zr, 2 Ni and 6 Pd (Pd–As–Pd 98 to 129°).", "No lower state came from starting with parallel or opposed spins.", "It has no gap, as the valence and conduction bands overlap, by at least 0.34 eV.", "With spin–orbit coupling it has no gap, as the valence and conduction bands overlap by at least 0.33 eV. Without it there is none, as they overlap by at least 0.34 eV. The two overlaps come from different k-points, so a change in them needn't all be the coupling's."]}, "run_times": {"relaxation_and_ground_state": ["The learned potential PET-OMat, first guess at the structure, which DFT may not use (11 atoms): 8 s on 4 vCPUs (Intel Xeon).", "r²SCAN single point, 5 runs (11 atoms): from 28 s (192 k-points, light settings) to 44 s (54 k-points, spin-polarised) on 4 vCPUs (Intel Xeon), summing to 2.9 min.", "r²SCAN single point, 8 runs: from 21 s (11 atoms, 168 k-points, spin-polarised, light settings) to 78 s (22 atoms, 96 k-points, spin-polarised, light settings) on 16 vCPUs (Intel Xeon), summing to 6.4 min.", "r²SCAN relaxation (11 atoms, 200 k-points, 6 steps): 40 s on 16 vCPUs (Intel Xeon).", "r²SCAN single point with band energies, 3 runs (11 atoms, 240 k-points): from 32 s (bands at 33 k-points) to 2.1 min (bands at 1,082 k-points) on 16 vCPUs (Intel Xeon), summing to 3.9 min.", "r²SCAN single point with density of states (11 atoms, 96 k-points, 768-point k-mesh for the density of states): 26 s on 16 vCPUs (Intel Xeon).", "r²SCAN+SOC single point with density of states (11 atoms, 96 k-points, 768-point k-mesh for the density of states): 1.9 min on 16 vCPUs (Intel Xeon).", "r²SCAN+SOC single point with band energies (11 atoms, 96 k-points, bands at 16 k-points): 56 s on 16 vCPUs (Intel Xeon).", "Together these used 4.0 vCPU-hours."]}}